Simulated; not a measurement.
{"title": "the first reaction of Cl₂ near the Si–Ge dimer bond of (*Ge)(*GeCl)(*Si)SiCl, on Si₀.₅Ge₀.₅(100)-(2×1), with one Cl on each dimer atom", "sort": "an etchant's first reaction at a bond", "process": "chemical etching, by neutral molecules or atoms in a vacuum, with no ions, light or solvent", "equation": "the surface + Cl₂(g) → Cl (held as an anion, with a Bader charge of -0.5, near the surface but with no covalent bond to it) + Cl (on the site's own Si49 and its neighbour Ge52), with the surface's Si49–Ge52 (the named bond) parted", "notation": "A star marks an atom that is bound to the rest of the solid, a dot a dangling bond, and (g) one molecule or atom in the gas.", "surface": "Si₀.₅Ge₀.₅(100)-(2×1), with one Cl on each dimer atom.", "molecules": ["Cl₂, chlorine"], "method": {"slab": "The slab was cut from the bulk crystal, with 7 atomic layers and an H-capped back. The lowest 2 layers and their H are held. For this record DFT relaxed all but the 32 held atoms of the slab's 80 (Ge₂₈Si₂₈H₁₆Cl₈), in a periodic cell of 11.07 by 11.07 Å at 90° (1.22 nm²) that is 27.5 Å high.", "dft": "Plane-wave PAW DFT, with a cutoff of 510 eV (around which the plane waves fade out), a 2×2 mesh of k-points shifted from Γ by 0.5 and 0.5 of a step, Gaussian smearing of 0.01 eV and a dipole correction. Each gas is one molecule in a box, at the same cutoff. Structures were converged on r²SCAN+rVV10's own forces, to 0.03 eV/Å unless a doubt says otherwise, by our optimiser, in which a learned potential only chooses the next point. Each energy is then a single point with a search for lower electronic states, magnetic ones included. The values in HSE06-D3(BJ), rev-vdW-DF2 and RPBE are such single points on r²SCAN+rVV10's structures, and not those methods' own minima or saddles. RPBE has no dispersion term, so can put a state that dispersion binds, as it does a large adsorbed molecule, far too high.", "search": "Paths were searched with the potential PET-MAD (PET-MAD-S 1.6, learned from r²SCAN without spin), with D3(BJ) added. From 3 choices of reacting atoms it relaxed 106 poses with the bonds half made, tried to climb from 18 of them to saddles, and drove the bonds from 10 other starts, and found 11 paths, repeats included. The choices were of these sorts: end on; side on. 3 of the lowest paths were then tried in DFT. The record gives one that runs downhill from the gas if there is one, and otherwise the lowest, preferring those without side reactions. Each saddle has a negative curvature in DFT, and was followed down on both sides. A lower path, or another reaction altogether, may exist. Any barrier between the gas and the path's start wasn't searched for in DFT. Beside those counts, a second search from 39 new starts, with another learned potential, offered DFT no further path. Paths that begin after some other reaction were refused.", "clusters": "A value “on a cluster” is the slab's in HSE06-D3(BJ), plus the named method's less HSE06-D3(BJ)'s on H12Cl4Ge5Si4, which is cut from each structure around the reacting atoms, with H on its 12 cut bonds. A gas is its own cluster. Those runs are the DFT code's, all-electron and scalar-relativistic, with the functionals in x2c-TZVPPall with added diffuse functions, and with no counterpoise correction. Whatever the cluster leaves out, such as most of a molecule's binding by dispersion, stays the hybrid's. As a test of the cut, the change from r²SCAN+rVV10 to HSE06-D3(BJ) in the barrier differs by 0.02 eV between cluster and slab, or 3% of that value.", "zero_point_terms": "They are harmonic, from the vibrations of 7 atoms at and around the reacting bonds, with all the others held.", "warnings": "The optimiser's points go through the program's interface for dynamics, which can warn of a trajectory's energy whenever the search jumps to an unrelated structure. A real change of electronic state at a given structure shows against its single point, and is then listed as a doubt."}, "known_errors": ["Where 17 saddles from the same search were set against experiments, mostly for small molecules on silicon and metals, r²SCAN+rVV10's energy from the gas was off by 0.38 eV on average (70% of their mean size), and too low in 16. Against seven measured activation energies of eliminations from silanes, halodisilanes and germanes in the gas, r²SCAN+rVV10 with zero-point terms was off by 0.18 eV on average (8%), and missed our mark on the changes between like reactions (0.28 eV off, or about 100% of their mean size). On those molecules ωB97M-V (7%) and CCSD(T) (5%) met our marks. The highest step of one atom's removal didn't predict the measured activation energies of eight whole etches of Si and SiO₂, and missed our mark. Three of those, all by halogens or their atoms, had a stage for which no path to a stable product was found, and the other five were off by 0.8 eV on average (about 80%).", "In a random 44 steps with a whole barrier, a harder search from another seed moved that by a mean 0.04 eV (3%), and lowered no highest saddle by over 0.05 eV, but in two it found only a barrier 0.3 or 0.5 eV (5 or 48%) higher. Of eight with a partial or stray path, it lowered one by 1.05 eV (75% of those barriers' mean). Of 11 with no barrier, it gave a saddle in one. ", "Energies are electronic ones, extrapolated to no smearing, with no zero-point, thermal or entropy terms and no spin–orbit coupling. They hold for this slab and coverage, and the slab's size wasn't varied for this case.", "Only this bond was searched, so the etchant may react more easily at another. "], "doubts": ["The alloy is one random arrangement, with each layer half Ge and every dimer Si–Ge, whereas Ge gathers at a real face.", "Some of these results are doubtful; see the notes after them."], "reacting_bonds": {"mechanism_searched": "A search for the cleavage of just this bond found no path from the whole etchant and surface. So this one asked only for one Cl–Cl bond's parting beside it, and the equation tells what followed. A further try then did find a path for that cleavage, which has a record of its own.", "how_the_search_began": "end on", "bonds_to_break": ["Cl81–Cl82"], "pairs_that_the_search_drew_together": ["Ge52–Cl81"]}, "outcome": "One saddle was found on the path.", "values": [{"quantity": "barrier", "definition": "The energy of the saddle less that of the path's start.", "eV": {"r²SCAN+rVV10": 0.53, "HSE06-D3(BJ)": 0.7, "rev-vdW-DF2": 0.44, "RPBE": 0.99, "ωB97M-V on a cluster": 0.93}, "agreement": "The slab's 3 methods with dispersion span 0.26 eV, or 49% of r²SCAN+rVV10's value.", "zero_point_term_to_add_eV": {"r²SCAN+rVV10": -0.01}}, {"quantity": "saddle's energy from the gas", "definition": "The energy of the saddle less that of the reactants apart. It's negative where the saddle lies below the gas's level.", "eV": {"r²SCAN+rVV10": 0.33, "HSE06-D3(BJ)": 0.48, "rev-vdW-DF2": 0.25, "RPBE": 1.11, "ωB97M-V on a cluster": 0.75}, "agreement": "The slab's 3 methods with dispersion agree on the sign, and span 0.23 eV, or 70% of r²SCAN+rVV10's value. RPBE, without dispersion, has the same sign as r²SCAN+rVV10.", "zero_point_term_to_add_eV": {"r²SCAN+rVV10": 0.0}}, {"quantity": "reverse barrier", "definition": "The energy of the saddle less that of the path's end.", "eV": {"r²SCAN+rVV10": 0.62, "HSE06-D3(BJ)": 0.53, "rev-vdW-DF2": 0.52, "RPBE": 0.41, "ωB97M-V on a cluster": 0.54}, "agreement": "The slab's 3 methods with dispersion span 0.10 eV, or 16% of r²SCAN+rVV10's value.", "zero_point_term_to_add_eV": {"r²SCAN+rVV10": -0.02}}, {"quantity": "largest rise", "definition": "Each method's own largest rise from one state to a later one, between the reactants and the products, among the states that it calculated. In r²SCAN+rVV10 it's from the path's start to the saddle.", "eV": {"r²SCAN+rVV10": 0.53, "HSE06-D3(BJ)": 0.7, "rev-vdW-DF2": 0.44, "RPBE": 1.11, "ωB97M-V on a cluster": 0.93}, "agreement": "The slab's 3 methods with dispersion span 0.26 eV, or 49% of r²SCAN+rVV10's value.", "zero_point_term_to_add_eV": {"r²SCAN+rVV10": -0.01}}, {"quantity": "adsorption energy", "definition": "The energy of the path's start less that of the reactants apart. It's negative where the gas binds, before it reacts. Only places near the reacting sites were searched.", "eV": {"r²SCAN+rVV10": -0.21, "HSE06-D3(BJ)": -0.21, "rev-vdW-DF2": -0.19, "RPBE": 0.12, "ωB97M-V on a cluster": -0.18}, "agreement": "The slab's 3 methods with dispersion agree on the sign, and span 0.02 eV, or 10% of r²SCAN+rVV10's value. RPBE, without dispersion, has the opposite sign to r²SCAN+rVV10.", "zero_point_term_to_add_eV": {"r²SCAN+rVV10": 0.01}}, {"quantity": "reaction energy", "definition": "The energy of the path's end less that of the reactants apart. It's negative where the step releases energy. The product is the minimum in which this path ends, and may not be the lowest.", "eV": {"r²SCAN+rVV10": -0.29, "HSE06-D3(BJ)": -0.05, "rev-vdW-DF2": -0.27, "RPBE": 0.7, "ωB97M-V on a cluster": 0.21}, "agreement": "The slab's 3 methods with dispersion agree on the sign, and span 0.24 eV, or 83% of r²SCAN+rVV10's value. RPBE, without dispersion, has the opposite sign to r²SCAN+rVV10. ωB97M-V on a cluster has the opposite sign to r²SCAN+rVV10.", "zero_point_term_to_add_eV": {"r²SCAN+rVV10": 0.03}}], "rate_constants": {"about": "log₁₀ of rates in s⁻¹ over one saddle at one site, by harmonic transition-state theory. Each takes its method's energies, and r²SCAN+rVV10's quantum vibrations of the atoms that the zero-point terms cover, with those under 50 cm⁻¹ raised to that. The spread is that of the methods with dispersion. It isn't the whole error, since tunnelling, other paths, anharmonic motion and the other atoms' entropy are left out. None is given where a barrier is too low for the theory, or from a molecule that the method binds by under 3kT. They haven't been checked against measurements, and aren't rates of growth or etching.", "tables": [{"of": "From the gas over the saddle. It's for a free site and an ideal gas at 1 Torr, and holds while adsorbed molecules mostly desorb again. None is given where they would mostly fill the site.", "rates": [{"celsius": 25, "log10_per_second": {"r²SCAN+rVV10": -3.8, "HSE06-D3(BJ)": -6.4, "rev-vdW-DF2": -2.5, "RPBE": -17.1, "ωB97M-V on a cluster": -11.0}, "spread_in_decades": 8.5}, {"celsius": 250, "log10_per_second": {"r²SCAN+rVV10": -1.1, "HSE06-D3(BJ)": -2.6, "rev-vdW-DF2": -0.4, "RPBE": -8.7, "ωB97M-V on a cluster": -5.2}, "spread_in_decades": 4.8}, {"celsius": 600, "log10_per_second": {"r²SCAN+rVV10": 0.5, "HSE06-D3(BJ)": -0.4, "rev-vdW-DF2": 0.9, "RPBE": -4.1, "ωB97M-V on a cluster": -2.0}, "spread_in_decades": 2.9}]}, {"of": "From the path's start over the saddle. The molecule can desorb instead, so this doesn't rank gases by how readily they react.", "rates": [{"celsius": 25, "log10_per_second": {"r²SCAN+rVV10": 3.0, "HSE06-D3(BJ)": 0.3, "rev-vdW-DF2": 4.5, "RPBE": null, "ωB97M-V on a cluster": -3.8}, "spread_in_decades": 8.3}, {"celsius": 250, "log10_per_second": {"r²SCAN+rVV10": 6.8, "HSE06-D3(BJ)": 5.2, "rev-vdW-DF2": 7.7, "RPBE": null, "ωB97M-V on a cluster": 3.0}, "spread_in_decades": 4.7}]}, {"of": "Backwards from the path's end over the saddle.", "rates": [{"celsius": 25, "log10_per_second": {"r²SCAN+rVV10": 2.4, "HSE06-D3(BJ)": 4.0, "rev-vdW-DF2": 4.1, "RPBE": 5.9, "ωB97M-V on a cluster": 3.7}, "spread_in_decades": 1.7}, {"celsius": 250, "log10_per_second": {"r²SCAN+rVV10": 6.9, "HSE06-D3(BJ)": 7.8, "rev-vdW-DF2": 7.8, "RPBE": 8.9, "ωB97M-V on a cluster": 7.6}, "spread_in_decades": 0.9}, {"celsius": 600, "log10_per_second": {"r²SCAN+rVV10": 9.2, "HSE06-D3(BJ)": 9.8, "rev-vdW-DF2": 9.8, "RPBE": 10.4, "ωB97M-V on a cluster": 9.7}, "spread_in_decades": 0.6}]}]}, "states": {"about": "All of these are r²SCAN+rVV10's, unless a key names another method. An atom's number is its place in the cell, and a bonded neighbour is any atom within about 1.3 times the sum of the covalent radii, which at a saddle can be a mere contact. Energies count from the surface before the step, with any arriving gas far away. An imaginary wavenumber is from DFT's curvature along a direction that the optimiser's model gave, so its size is a lower limit. Bader's charges are left out where their basins were doubtful, and on a slab with covalent bonds between like atoms, where their signs can mislead. Löwdin's are on another scale, and are too positive by the electrons that their orbitals miss, as their mean shows. A slab's gap and edges are those of the whole thin slab at its k-points, surface states and underside included, so they aren't the material's own. Those points omit Γ, so they can overstate even the slab's gap, and serve only to compare states. Where a molecule has no bound empty level, its LUMO is a state of its box. The dipole is the whole cell's, and is positive where its positive end is on top.", "in_order": [{"state": "the surface before the step", "is": "a minimum", "bonded_neighbours_Å": {"Ge52": "Cl76 2.16, Ge44 2.44, Ge45 2.45, Si49 2.47"}, "loewdin_charges_e": {"Ge52": 0.29, "mean of all atoms": 0.04}, "gap_eV": {"r²SCAN+rVV10": 1.48, "HSE06-D3(BJ)": 1.89}, "band_edges_from_the_vacuum_eV": {"r²SCAN+rVV10": {"highest_filled": -6.31, "lowest_empty": -4.83}, "HSE06-D3(BJ)": {"highest_filled": -6.61, "lowest_empty": -4.71}}, "dipole_e_Å": -0.9}, {"state": "the arriving gas", "is": "a molecule of Cl₂", "lengths_Å": {"Cl81–Cl82": 1.99}, "bonded_neighbours_Å": {"Cl81": "Cl82 1.99", "Cl82": "Cl81 1.99"}, "loewdin_charges_e": {"Cl81": 0.05, "Cl82": 0.05, "mean of all atoms": 0.05}, "homo_lumo_gap_eV": {"r²SCAN+rVV10": 3.47, "HSE06-D3(BJ)": 4.75}}, {"state": "the path's start", "is": "a minimum", "energy_eV": -0.21, "lengths_Å": {"Cl81–Cl82": 2.0, "Ge52–Cl81": 4.45}, "bonded_neighbours_Å": {"Ge52": "Cl76 2.17, Ge44 2.44, Ge45 2.45, Si49 2.47", "Cl81": "Cl82 2.00", "Cl82": "Cl81 2.00"}, "loewdin_charges_e": {"Ge52": 0.29, "Cl81": 0.04, "Cl82": 0.02, "mean of all atoms": 0.04}, "gap_eV": {"r²SCAN+rVV10": 1.48, "HSE06-D3(BJ)": 1.89}, "dipole_e_Å": -0.97}, {"state": "the saddle", "is": "a saddle", "energy_eV": 0.33, "lengths_Å": {"Cl81–Cl82": 2.12, "Ge52–Cl81": 2.75}, "imaginary_wavenumber_per_cm": 81, "bonded_neighbours_Å": {"Ge52": "Cl76 2.17, Cl81 2.75, Ge44 2.45, Ge45 2.47", "Cl81": "Cl82 2.12, Si49 2.70, Ge52 2.75", "Cl82": "Cl81 2.12"}, "loewdin_charges_e": {"Ge52": 0.32, "Cl81": 0.05, "Cl82": -0.07, "mean of all atoms": 0.04}, "gap_eV": {"r²SCAN+rVV10": 1.17, "HSE06-D3(BJ)": 1.66}, "dipole_e_Å": -0.97, "other_bonds_since_the_reactants": "Si49–Cl81 formed"}, {"state": "the path's end", "is": "a minimum", "energy_eV": -0.29, "lengths_Å": {"Cl81–Cl82": 2.55, "Ge52–Cl81": 2.45}, "bonded_neighbours_Å": {"Ge52": "Cl76 2.14, Cl81 2.45, Ge44 2.43, Ge45 2.43", "Cl81": "Si49 2.16, Ge52 2.45", "Cl82": "none"}, "loewdin_charges_e": {"Ge52": 0.38, "Cl81": 0.12, "Cl82": -0.49, "mean of all atoms": 0.04}, "gap_eV": {"r²SCAN+rVV10": 1.2, "HSE06-D3(BJ)": 1.54}, "dipole_e_Å": -1.54, "other_bonds_since_the_reactants": "Si49–Cl81 formed, and Si49–Ge52 parted"}]}, "structures": {"about": "Positions in Å of the reacting groups and the atoms that hold them, with the vacuum along +z. The minima and saddles are r²SCAN+rVV10's. The slab is periodic in its plane, so two bonded atoms may be printed a cell apart.", "the path's start": "Ge44 6.83 1.41 13.93; Ge45 9.65 4.23 13.86; Si49 6.03 5.11 15.12; Ge52 7.76 3.33 15.13; Cl76 8.33 2.86 17.17; Cl81 5.97 2.74 19.16; Cl82 4.43 2.56 20.43", "the saddle": "Ge44 6.82 1.41 13.96; Ge45 9.64 4.28 13.81; Si49 5.94 5.19 15.20; Ge52 7.87 3.26 15.18; Cl76 9.11 2.50 16.79; Cl81 6.00 3.39 17.21; Cl82 5.33 2.83 19.14", "the path's end": "Ge44 6.80 1.37 13.89; Ge45 9.70 4.26 13.81; Si49 5.64 5.49 15.13; Ge52 8.05 3.04 15.12; Cl76 9.02 2.13 16.80; Cl81 6.67 4.36 16.65; Cl82 5.56 5.14 18.81"}, "notes_on_the_results": {"doubts": ["By the path's end, Si49–Ge52 parted too. The search didn't ask for that, and the energies include it."]}, "run_times": ["search for the step's paths with the learned potential PET-MAD and D3(BJ), 2 runs (82 atoms): 888 to 1,357 s each on 16 vCPUs (AMD EPYC, Intel Xeon).", "starts for a second search with the learned potential PET-MAD and D3(BJ), 2 runs (82 atoms): 173 to 276 s each on 8 vCPUs (AMD EPYC, Intel Xeon).", "searches for saddles and their ends with a learned potential, and not DFT, 2 runs (82 atoms): 168 to 189 s each on one shared H100.", "r²SCAN+rVV10 relaxation, with the learned potential PET-MAD choosing the steps, 12 runs (80 to 82 atoms): 50 to 140 s each on 16 vCPUs (AMD EPYC, Intel Xeon).", "r²SCAN+rVV10 single point, with a search for lower electronic states, 21 runs (80 to 82 atoms): 78 to 650 s each on 16 vCPUs (AMD EPYC, Intel Xeon).", "r²SCAN+rVV10 relaxation of a molecule in the DFT code, with the learned potential PET-MAD choosing the steps (2 atoms): 10 s on 8 vCPUs (AMD EPYC).", "r²SCAN+rVV10 single point of a molecule in the DFT code, with a search for lower electronic states (2 atoms): 13 s on 8 vCPUs (AMD EPYC).", "r²SCAN+rVV10 search for saddles and their ends in the DFT code, with the learned potential PET-MAD choosing the steps, 2 runs (82 atoms): 970 to 1,775 s each on 16 vCPUs (AMD EPYC, Intel Xeon).", "search for the lowest product with the learned potential PET-MAD and D3(BJ) (82 atoms): 157 s on 16 vCPUs (AMD EPYC).", "rev-vdW-DF2 single point of a molecule in the DFT code, with a search for lower electronic states (2 atoms): 9 s on 8 vCPUs (AMD EPYC).", "RPBE single point of a molecule in the DFT code, with a search for lower electronic states (2 atoms): 5 s on 8 vCPUs (AMD EPYC).", "HSE06-D3(BJ) single point of a molecule in the DFT code, with a search for lower electronic states (2 atoms): 9 s on 8 vCPUs (AMD EPYC).", "ωB97M-V single point of a molecule in the DFT code, with a search for lower electronic states (2 atoms): 19 s on 8 vCPUs (AMD EPYC).", "rev-vdW-DF2 single point, with a search for lower electronic states, 4 runs (80 to 82 atoms): 63 to 151 s each on 16 vCPUs (AMD EPYC, Intel Xeon).", "RPBE single point, with a search for lower electronic states, 4 runs (80 to 82 atoms): 45 to 114 s each on 16 vCPUs (AMD EPYC, Intel Xeon).", "HSE06-D3(BJ) single point, with a search for lower electronic states, 3 runs (80 to 82 atoms): 17 to 18 s each on one H200.", "ωB97M-V single point, with a search for lower electronic states, 3 runs (80 to 82 atoms): 41 to 43 s each on one H200.", "r²SCAN+rVV10 force constants by finite differences in the DFT code, 10 runs (80 to 82 atoms): 275 to 3,498 s each on 16 vCPUs (AMD EPYC, Intel Xeon).", "r²SCAN+rVV10 force constants by finite differences in the DFT code (2 atoms): 23 s on 8 vCPUs (AMD EPYC).", "rev-vdW-DF2 single points on 3 structures in the DFT code, with a search for lower electronic states, 2 runs (82 atoms): 193 to 552 s each on 16 vCPUs (AMD EPYC, Intel Xeon).", "RPBE single points on 3 structures in the DFT code, with a search for lower electronic states, 2 runs (82 atoms): 144 to 474 s each on 16 vCPUs (AMD EPYC, Intel Xeon).", "HSE06-D3(BJ) single points on 3 structures in the DFT code, with a search for lower electronic states (82 atoms): 66 s on one H200.", "single points of a molecule or a capped cluster in HSE06-D3(BJ), ωB97M-V, r²SCAN+rVV10, in a triple-zeta basis, in the DFT code, 2 runs (2 to 23 atoms): 3 to 39 s each on 8 vCPUs (AMD EPYC).", "single points of a molecule or a capped cluster in HSE06-D3(BJ), ωB97M-V, r²SCAN+rVV10, in a triple-zeta basis, in the DFT code, 8 runs (25 to 29 atoms): 25 to 107 s each on 16 vCPUs (AMD EPYC, Intel Xeon).", "search for open lines to the bond with the learned potential PET-MAD and D3(BJ) (82 atoms): 318 s on 16 vCPUs (Intel Xeon).", "r²SCAN+rVV10 search for a direct attack in the DFT code, with the learned potential PET-MAD choosing the steps, 2 runs (82 atoms): 1,142 to 3,782 s each on 16 vCPUs (Intel Xeon).", "first guesses at the step's saddles with the learned potential PET-MAD and D3(BJ) (82 atoms): 237 s on 16 vCPUs (Intel Xeon).", "relaxations with a learned potential, and not DFT (82 atoms): 10 s on one shared H100.", "checks of the proposed structures with the learned potential PET-MAD and D3(BJ) (82 atoms): 19 s on 8 vCPUs (AMD EPYC).", "search for an intact product with the learned potential PET-MAD and D3(BJ) (82 atoms): 326 s on 16 vCPUs (AMD EPYC).", "HSE06-D3(BJ) single point, with a search for lower electronic states (82 atoms): 750 s on 16 vCPUs (Intel Xeon).", "ωB97M-V single point, with a search for lower electronic states (82 atoms): 2,081 s on 16 vCPUs (Intel Xeon).", "HSE06-D3(BJ) single points on 3 structures in the DFT code, with a search for lower electronic states (82 atoms): 1,288 s on 16 vCPUs (AMD EPYC)."]}